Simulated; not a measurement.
{"formula": "Li3YBr6", "space_group": "C2", "property": "electric field gradients and quadrupole couplings", "method": {"name": "r²SCAN+rVV10", "program": "dft", "known_error": "In our tests on 74 crystals, 83 quadrupole couplings of various elements lay typically 10% from the measured ones, and within 25% four times in five, though small ones can be far off."}, "notes": ["The gradients are for atoms at rest. Vzz is the tensor's principal value of largest size. A coupling is the size of eQVzz/h, for the isotope's tabulated quadrupole moment Q (Stone, IAEA, INDC(NDS)-0833, 2021). A site's number counts its element's sites in the structure's order.", "The remaining notes are on the crystal's structure and ground state.", "The gap of a halide in r²SCAN+rVV10 is typically 25 to 35% too narrow, by our tests."], "values": {"sites": {"Li1": {"Vzz_1e21_V_per_m2": 0.053, "asymmetry": 0.12, "isotope": "7Li", "quadrupole_coupling_size_MHz": 0.051, "highest_NQR_line_MHz": 0.026}, "Li2": {"Vzz_1e21_V_per_m2": -0.025, "asymmetry": 0.36, "isotope": "7Li", "quadrupole_coupling_size_MHz": 0.024, "highest_NQR_line_MHz": 0.012}, "Li3": {"Vzz_1e21_V_per_m2": -0.026, "asymmetry": 0.14, "isotope": "7Li", "quadrupole_coupling_size_MHz": 0.025, "highest_NQR_line_MHz": 0.012}, "Y": {"Vzz_1e21_V_per_m2": 1.25, "asymmetry": 0.42}, "Br1": {"Vzz_1e21_V_per_m2": -5.48, "asymmetry": 0.21, "Vzz_axis": "towards a neighbouring Li", "isotope": "79Br", "quadrupole_coupling_size_MHz": 40.9, "highest_NQR_line_MHz": 20.6}, "Br2": {"Vzz_1e21_V_per_m2": -4.52, "asymmetry": 0.16, "Vzz_axis": "towards a neighbouring Li", "isotope": "79Br", "quadrupole_coupling_size_MHz": 33.8, "highest_NQR_line_MHz": 17.0}, "Br3": {"Vzz_1e21_V_per_m2": 8.84, "asymmetry": 0.16, "Vzz_axis": "along its bonds to Li and Y", "isotope": "79Br", "quadrupole_coupling_size_MHz": 66.0, "highest_NQR_line_MHz": 33.1}}}, "structure": {"cell": {"a": 6.816, "b": 11.812, "c": 6.762, "beta": 109.89}, "sites": [["Li", "2a", 0, 0, 0], ["Li", "2a", 0, 0.3388, 0], ["Li", "2b", 0, 0.5043, 0.5], ["Y", "2a", 0, 0.6692, 0], ["Br", "4c", 0.2425, 0.4991, 0.2527], ["Br", "4c", 0.2447, 0.1624, 0.2453], ["Br", "4c", 0.2462, 0.3394, 0.7599]], "relaxed_in": "r²SCAN+rVV10", "starting_structure": "a guess, made by putting other elements into another crystal's structure, and relaxing or resizing it with learned potentials"}, "ground_state": {"method": "r²SCAN+rVV10", "program": "dft", "energy_above_hull_meV_per_atom": 3, "magnetic_order": "none"}, "notes_on_the_results": {"notes": ["By Löwdin's projections, Br1's p orbital along the axis of Vzz holds 1.88 electrons, and the two across it 1.84 each on average; Br2's p orbital along the axis of Vzz holds 1.88 electrons, and the two across it 1.84 each on average; Br3's p orbital along the axis of Vzz holds 1.80 electrons, and the two across it 1.89 each on average. These counts move charge from anions to cations, so they compare only between sites with like neighbours, and to about 0.03 electron. In our tests an imbalance of under 0.2 electron followed the gradient poorly."]}, "run_times": {"this_property": ["r²SCAN+rVV10 single point with electric field gradients (10 atoms, 180 k-points): 11 s on 16 vCPUs (Intel Xeon).", "r²SCAN+rVV10 single point (10 atoms, 180 k-points): 12 s on 16 vCPUs (Intel Xeon).", "Together these used 6.1 vCPU-minutes."]}}